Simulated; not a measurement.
{"material": "LaTe", "space_group": "Fm-3m (225)", "method": "Plane-wave PAW DFT in our DFT code, on a perfect, fully ordered crystal, which may really be disordered, or stable only at another pressure or temperature. The main method, r²SCAN, relaxed it at 0 K within its space group, and searched its primitive cell for a lower electronic or magnetic state. Its Fermi surface is in r²SCAN, PBEsol, LAK (the meta-GGA of Lebeda, Aschebrock and Kümmel), HSE06 and r²SCAN with spin–orbit coupling, all from that structure and any moments, with no further search. Spin–orbit coupling is left out unless it's named. The interpolated bands were cut into sheets at a row of energies, for a thermal mean at 295 K, and Chambers's formula was summed over the electrons' semiclassical orbits on them, without magnetic breakdown. Except in any section on phonons, the scattering isn't calculated. Every state is assumed to have either the same mean free path λ or the same relaxation time, whose size then cancels from the weak-field Hall coefficient.", "definitions": "The Hall tensor R is that of E = (R B) × J, and is negative for electrons. Its mean is a third of its trace. The Hall density is 1/|eR|, from that mean, and counts the carriers only for a single round pocket. ρλ is the resistivity times an equal path, and its mean is that of the mean conductivity. The Hall mobility is the size of the mean R over the mean resistivity, so in an anisotropic metal it mixes directions. It's left out where the anisotropy is extreme, or puts it above the mobility for every choice of axes. The ballistic conductance is per area of the named plane. x lies along a, y in the plane of a and b, and z at right angles to both.", "tests": "Our tests, as shares of a Hall tensor's largest component (or of 0.5e-10 m³/C, if that is more), for assumed scattering: in the main method, finer meshes and sheets moved about 4,000 metals' tensors at 0 K by a median 0.3%, about one in 100 by over 10%, and the worst by 56%. Our own sum over the triangles stands in for the orbits where the usual sheets failed, where ρλ differs over tenfold between directions, or where the tensors at 0 and 295 K lie very far apart. In PBEsol, VASP with BoltzTraP2 repeated 131 cells of up to 8 atoms within a median 2.5% for equal paths and 5% for equal times, though a tenth were over about 20% off, and the worst 73%. The finer settings moved the mean transverse magnetoresistance at 100 T nm by a median 0.3% of itself and up to 20%, where it's over 0.001%. HSE06's k-mesh is twice as coarse as the others', and neither it nor the phonons' meshes were tested.", "lab_check": "Our Hall coefficients missed their lab check, which was fixed beforehand for equal paths. In 15 nonmagnetic compounds at room temperature, two of them silicides and none an aluminide, the main method's differed from the measured ones by a median 59%, with one sign wrong, and 5 of 14 elements' signs were wrong too. For equal times the compounds' differed by 57%, with no sign wrong. With the phonons' own scattering they differed by 39%, with no sign wrong, in the 14 that gave a value. Most of the measurements are of films or were read off figures, and three doubtful ones were left out. Other studies of three of our worst misses, which we looked for only afterwards, differ from those used by up to tenfold and lie nearer to ours, so these figures may overstate our errors up to twofold.", "series": ["The La–Te system: Hall coefficients", "Crystals in Fm-3m with 1 Te and 1 X in the primitive cell: Hall coefficients", "Crystals in Fm-3m with 1 La and 1 X in the primitive cell: Hall coefficients"], "doubts": ["Dispersion may matter to its structure, and was left out, so any weakly bound layers or chains may lie too far apart."], "with_the_phonons'_scattering": {"method": "The linearised Boltzmann equation was solved at 295 K, at each functional's own 0 K lattice and without spin–orbit coupling, with harmonic phonons and their couplings from density-functional perturbation theory. It leaves out thermal expansion, anharmonicity, defects and all other scattering. The mean free path is ρλ over the resistivity, averaged over three axes.", "by_method": {"r²SCAN": {"Hall_coefficient_1e-10_m3_C": -3.95, "resistivity_uohm_cm": 28.6, "mean_free_path_nm": 4.93, "Hall_mobility_cm2_V_s": 14.0, "cell_lengths_A": [6.496, 6.496, 6.496]}, "PBEsol": {"Hall_coefficient_1e-10_m3_C": -3.78, "resistivity_uohm_cm": 22.8, "mean_free_path_nm": 5.99, "Hall_mobility_cm2_V_s": 17.0, "cell_lengths_A": [6.392, 6.392, 6.392]}, "RPBE": {"Hall_coefficient_1e-10_m3_C": -4.05, "resistivity_uohm_cm": 32.7, "mean_free_path_nm": 4.38, "Hall_mobility_cm2_V_s": 12.0, "cell_lengths_A": [6.548, 6.548, 6.548]}}, "the_resistivity's_lab_check": "This method missed its lab check. At room temperature the main method differed from the measured phonon-limited resistivities of 10 compounds by a factor of 1.6 on average (7 too low). Studies of one compound can differ by 70%. It differed from 16 less certain values, most of which include defects' resistance, by a factor of 1.9 on average (15 too low)."}, "Hall_coefficient_at_295_K_for_assumed_scattering_1e-10_m3_C": {"r²SCAN": {"equal_mean_free_paths": -3.29, "equal_relaxation_times": -3.7}, "PBEsol": {"equal_mean_free_paths": -3.28, "equal_relaxation_times": -3.67}, "LAK": {"equal_mean_free_paths": -3.36, "equal_relaxation_times": -3.68}, "HSE06": {"equal_mean_free_paths": -3.41, "equal_relaxation_times": -3.6}, "r²SCAN with spin–orbit coupling": {"equal_mean_free_paths": -3.13, "equal_relaxation_times": -3.69}}, "its_mean_for_equal_paths": {"sign": "All 5 methods with a value have it negative, though they share that assumption.", "range_across_methods_1e-10_m3_C": 0.28, "as_percent_of_their_mean_size": 8.5}, "from_that_mean": {"r²SCAN": {"sign": "as of electrons", "Hall_density_1e22_per_cm3": 1.9, "Hall_density_per_atom": 0.651, "Hall_mobility_for_each_nm_of_path_cm2_V_s": 2.33}, "PBEsol": {"sign": "as of electrons", "Hall_density_1e22_per_cm3": 1.9, "Hall_density_per_atom": 0.652, "Hall_mobility_for_each_nm_of_path_cm2_V_s": 2.33}, "LAK": {"sign": "as of electrons", "Hall_density_1e22_per_cm3": 1.86, "Hall_density_per_atom": 0.637, "Hall_mobility_for_each_nm_of_path_cm2_V_s": 2.4}, "HSE06": {"sign": "as of electrons", "Hall_density_1e22_per_cm3": 1.83, "Hall_density_per_atom": 0.627, "Hall_mobility_for_each_nm_of_path_cm2_V_s": 2.46}, "r²SCAN with spin–orbit coupling": {"sign": "as of electrons", "Hall_density_1e22_per_cm3": 1.99, "Hall_density_per_atom": 0.682, "Hall_mobility_for_each_nm_of_path_cm2_V_s": 2.2}}, "by_band_in_r²SCAN_for_equal_paths": {"about": "The bands near the Fermi level, upwards in energy, but for those with next to no part. Two that a screw axis sticks together on a face of the zone count as one.", "bands": [{"percent_of_the_conductivity": 97.8, "part_of_the_mean_Hall_coefficient_1e-10_m3_C": -2.8}, {"percent_of_the_conductivity": 1.5, "part_of_the_mean_Hall_coefficient_1e-10_m3_C": -0.306}, {"percent_of_the_conductivity": 0.7, "part_of_the_mean_Hall_coefficient_1e-10_m3_C": -0.177}]}, "magnetoresistance": {"about": "The rise of the resistivity in a field, in % and to no finer than 0.001, for equal paths. It depends only on the field times the path. A mean is over fields and currents along x, y and z. These values have no lab check.", "transverse_mean": {"r²SCAN": {"100 T nm": 0.54, "1000 T nm": 10.0}, "PBEsol": {"100 T nm": 0.45, "1000 T nm": 8.7}, "LAK": {"100 T nm": 0.64, "1000 T nm": 11.0}, "HSE06": {"100 T nm": 0.69, "1000 T nm": 12.0}, "r²SCAN with spin–orbit coupling": {"100 T nm": 0.46, "1000 T nm": 10.0}}, "longitudinal_mean": {"r²SCAN": {"100 T nm": 0.38, "1000 T nm": 2.5}, "PBEsol": {"100 T nm": 0.28, "1000 T nm": 2.0}, "LAK": {"100 T nm": 0.42, "1000 T nm": 2.9}, "HSE06": {"100 T nm": 0.42, "1000 T nm": 2.7}, "r²SCAN with spin–orbit coupling": {"100 T nm": 0.24, "1000 T nm": 1.9}}}, "Fermi_surface": {"r²SCAN": {"rho_lambda_1e-16_ohm_m2": 14.1, "mean_speed_1e5_m_s": 7.08, "ballistic_conductance_1e15_S_m2": {"(001)": 0.5, "(110)": 0.538, "(111)": 0.553}}, "PBEsol": {"rho_lambda_1e-16_ohm_m2": 14.1, "mean_speed_1e5_m_s": 6.5, "ballistic_conductance_1e15_S_m2": {"(001)": 0.495, "(110)": 0.539, "(111)": 0.554}}, "LAK": {"rho_lambda_1e-16_ohm_m2": 14.0, "mean_speed_1e5_m_s": 7.39, "ballistic_conductance_1e15_S_m2": {"(001)": 0.503, "(110)": 0.542, "(111)": 0.557}}, "HSE06": {"rho_lambda_1e-16_ohm_m2": 13.8, "mean_speed_1e5_m_s": 8.9, "ballistic_conductance_1e15_S_m2": {"(001)": 0.505, "(110)": 0.549, "(111)": 0.565}}, "r²SCAN with spin–orbit coupling": {"rho_lambda_1e-16_ohm_m2": 14.2, "mean_speed_1e5_m_s": 7.13, "ballistic_conductance_1e15_S_m2": {"(001)": 0.493, "(110)": 0.533, "(111)": 0.548}}}, "at_0_K": {"Hall_coefficient_1e-10_m3_C": {"r²SCAN": {"equal_mean_free_paths": -3.12, "equal_relaxation_times": -3.69}}, "largest_change_of_a_component_with_finer_meshes_and_sheets_in_r²SCAN": {"equal_mean_free_paths": {"1e-10_m3_C": 0.002, "percent_of_the_largest_component": 0.1}, "equal_relaxation_times": {"1e-10_m3_C": 0.002, "percent_of_the_largest_component": 0.1}}}, "copper_calculated_likewise": {"Hall_coefficient_at_295_K_1e-10_m3_C": {"with_the_phonons'_scattering": {"r²SCAN": -0.399, "PBEsol": -0.389, "RPBE": -0.477}, "equal_mean_free_paths": {"r²SCAN": -0.357, "PBEsol": -0.358, "LAK": -0.35, "HSE06": -0.375}, "equal_relaxation_times": {"r²SCAN": -0.452, "PBEsol": -0.453, "LAK": -0.444, "HSE06": -0.472}}, "transverse_magnetoresistance_at_100_T_nm_percent": {"r²SCAN": 0.027, "PBEsol": 0.027, "LAK": 0.027, "HSE06": 0.028}}, "structure_in_r²SCAN": {"conventional_cell": {"lengths_A": [6.4958, 6.4958, 6.4958], "angles_deg": [90.0, 90.0, 90.0]}, "primitive_vectors_A": [[0.0, 3.2479, 3.2479], [3.2479, 0.0, 3.2479], [3.2479, 3.2479, 0.0]], "fractional_sites": [["La", 0.0, 0.0, 0.0], ["Te", 0.5, 0.5, 0.5]]}, "run_times": ["r²SCAN relaxation of the crystal, with a search for lower electronic states, in our DFT code (2 atoms): 30 s on 32 vCPUs (Intel Xeon).", "r²SCAN Fermi sheets at 295 K, with their orbits in a magnetic field, in our DFT code (2 atoms): 93 s on 16 vCPUs (Intel Xeon).", "r²SCAN Fermi sheets at 0 K, with their orbits in a magnetic field, in our DFT code, 2 runs (2 atoms): 15 to 20 s each on 16 vCPUs (Intel Xeon).", "PBEsol Fermi sheets at 295 K, with their orbits in a magnetic field, in our DFT code (2 atoms): 79 s on 16 vCPUs (Intel Xeon).", "LAK Fermi sheets at 295 K, with their orbits in a magnetic field, in our DFT code (2 atoms): 45 s on 16 vCPUs (Intel Xeon).", "HSE06 Fermi sheets at 295 K, with their orbits in a magnetic field, in our DFT code (2 atoms): 36 s on 16 vCPUs (AMD EPYC).", "r²SCAN with spin–orbit coupling Fermi sheets at 295 K, with their orbits in a magnetic field, in our DFT code (2 atoms): 129 s on 16 vCPUs (Intel Xeon).", "r²SCAN phonons and their Hall coefficient, in our DFT code (2 atoms): 177 s on 32 vCPUs (AMD EPYC 9755).", "PBEsol relaxation of the crystal, with a search for lower electronic states, in our DFT code (2 atoms): 24 s on 32 vCPUs (AMD EPYC 9755).", "PBEsol phonons and their Hall coefficient, in our DFT code (2 atoms): 108 s on 32 vCPUs (AMD EPYC 9755).", "RPBE relaxation of the crystal, with a search for lower electronic states, in our DFT code (2 atoms): 14 s on 32 vCPUs (AMD EPYC).", "RPBE phonons and their Hall coefficient, in our DFT code (2 atoms): 136 s on 32 vCPUs (Intel Xeon)."]}